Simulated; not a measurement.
{"formula": "HfZr3Zn2", "space_group": "P4/mmm", "property": "plasma frequency and Fermi velocity", "method": {"name": "r²SCAN", "program": "The DFT code and BoltzTraP2 26.3.1", "known_error": "In our tests on 28 metals, its plasma frequencies missed the measured ones by 13% in the median and were mostly too high, most of all in the magnets Fe and FeSn, at 1.7 and 2.6 times the measured."}, "notes": ["BoltzTraP2 interpolated the bands from 1045 irreducible k-points. The sums over the Fermi surface are at 300 K, without spin–orbit coupling. The plasma frequency is Drude's, unscreened. All electrons are taken to have one mean free path λ, which isn't calculated. Correlations that make electrons heavier are left out."], "structure": {"cell": {"a": 3.213, "c": 11.616}, "sites": [["Hf", "1a", 0, 0, 0], ["Zr", "1d", 0.5, 0.5, 0.5], ["Zr", "2h", 0.5, 0.5, 0.1877], ["Zn", "2g", 0, 0, 0.3462]], "relaxed_in": "r²SCAN", "starting_structure": "a calculated one from the Alexandria database"}, "values": {"plasma_frequency_eV": 3.29, "rms_fermi_velocity_1e5_m_per_s": 3.28, "resistivity_times_mean_free_path_1e-16_ohm_m2": 16.2, "lowest_plasma_frequency_eV": 1.76, "highest_plasma_frequency_eV": 3.83, "resistivity_times_mean_free_path_along_best_axis_1e-16_ohm_m2": 12.4, "resistivity_times_mean_free_path_along_worst_axis_1e-16_ohm_m2": 41.2}, "ground_state": {"method": "r²SCAN", "program": "dft", "energy_above_hull_meV_per_atom": 28, "magnetic_order": "none"}, "notes_on_the_results": {"notes": ["The plasma frequency is 3.83 eV in the ab plane and 1.76 along c, with a root mean square of 3.29. On their own k-mesh, these sums have 0.77 states per eV and atom at the Fermi level.", "The resistivity times λ is 12.4 × 10⁻¹⁶ Ω m² in the ab plane and 41.2 along c, with a harmonic mean of 16.2."]}, "run_times": {"this_property": ["r²SCAN single point with band energies, 2 runs (6 atoms, 392 k-points): 13 s (bands at 72 k-points) and 19 s (bands at 168 k-points) on 4 vCPUs (AMD EPYC).", "r²SCAN single point with band energies, 5 runs (6 atoms, 392 k-points): from 9 s (bands at 429 k-points) to 16 s (bands at 1,045 k-points) on 16 vCPUs (AMD EPYC), summing to 55 s.", "BoltzTraP2, band interpolation and Boltzmann transport, 4 runs (6 atoms, 6 bands): from 3 s (72 irreducible k-points) to 13 s (1,045 irreducible k-points) on 4 vCPUs (AMD EPYC), summing to 25 s.", "Together these used 18 vCPU-minutes."]}}